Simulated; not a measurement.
{"formula": "Zn2GaPN4", "space_group": "I-4", "property": "lattice thermal conductivity", "of": {"temperature_K": 300}, "method": {"name": "the phonons' Boltzmann equation with three-phonon, four-phonon and isotope scattering, and wave-like tunnelling between branches, on forces from r²SCAN", "program": "The DFT code, phono3py 4.13 and FourPhonon 1.3, with our own scripts for the force constants", "known_error": "In our test of r²SCAN near 300 K on 44 crystals that are bonded in three dimensions, it lay typically 13% above single crystals' measured values and 50% above polycrystals', and one in ten was off by a factor of 2."}, "notes": ["The crystal is taken as perfectly ordered, and any mixing of its elements on one kind of site, as in a solid solution, would usually lower the conductivity, and greatly if their masses differ widely.", "The conductivity is a mean over directions, for the perfect lattice as it is at 0 K, whether or not that survives to this temperature.", "The force constants were fitted to the forces in 178 randomly displaced supercells, with Born charges found by perturbation theory with r²SCAN.", "The strongest bonds set the cubic forces' share, which says little of a loosely held atom.", "The carriers' medians are weighted by the heat that each mode carries, and that of the free path needn't be the product of the other two. These medians follow whichever modes still carry the heat, so more scattering can raise them.", "Branches are counted from the lowest at each wavevector.", "The phonons' mesh has 1,210 wavevectors, and a listed mode's share of the heat is that of all its equivalent wavevectors together. The modes nearest Γ also stand for the longer waves that the mesh misses, so their shares, and those of the lowest frequencies, depend on the mesh.", "The grains' walls are taken to scatter every phonon. The values by axis within one grain have the bulk crystal's tunnelling.", "An element's sites are numbered in the order in which the structure lists them.", "Wavevectors q are in the reciprocal axes of the conventional cell.", "The remaining notes are on the crystal's structure and ground state.", "The gap in r²SCAN is typically 20 to 30% too narrow, by our tests."], "caution": "The crystal's structure or ground state is in some doubt; see the notes after the results.", "values": {"conductivity_W_per_m_K": 44, "conductivity_by_axis_W_per_m_K": {"a": 43, "b": 43, "c": 45}, "isotopically_pure_conductivity_W_per_m_K": 47, "conductivity_in_100_nm_grains_W_per_m_K": 13, "conductivity_by_axis_within_one_100_nm_grain_W_per_m_K": {"a": 13, "b": 13, "c": 13}, "frequency_below_which_heat_is_carried_in_100_nm_grains_cm-1": {"50%": 108, "90%": 183}, "percent_of_heat_by_the_lowest_three_branches_in_100_nm_grains": 85, "lattice_thermal_diffusivity_mm2_per_s": 17, "isochoric_heat_capacity_MJ_per_m3_K": 2.61, "heat_carriers": {"median_free_path_nm": 290, "median_speed_km_per_s": 4.4, "median_lifetime_ps": 62, "percent_of_heat_capacity_that_carries_half_the_heat": 0.6}, "frequency_below_which_heat_is_carried_cm-1": {"50%": 79, "90%": 132}, "percent_of_heat_by_frequency_cm-1": {"0 to 40": 15, "40 to 60": 20, "60 to 80": 15, "80 to 100": 21, "100 to 120": 14, "120 to 140": 8, "140 to 160": 2, "over 160": 5}, "percent_of_heat_by_branch": {"1": 36, "2": 29, "3": 30, "4": 0, "5": 1, "6": 0, "7 to 24": 3}, "modes_that_carry_the_most_heat": [{"branch": 3, "at": "q = (1/11, 0, 0)", "equivalent_wavevectors": 4, "frequency_cm-1": 49, "speed_km_per_s": 7.2, "lifetime_ps": 210, "percent_of_heat": 7.0}, {"branch": 3, "at": "q = (1/11, 0, 1/5)", "equivalent_wavevectors": 8, "frequency_cm-1": 83, "speed_km_per_s": 7.6, "lifetime_ps": 85, "percent_of_heat": 5.8}, {"branch": 2, "at": "q = (1/11, 0, 0)", "equivalent_wavevectors": 4, "frequency_cm-1": 35, "speed_km_per_s": 5.1, "lifetime_ps": 250, "percent_of_heat": 4.2}, {"branch": 3, "at": "q = (0, 0, 1/5)", "equivalent_wavevectors": 2, "frequency_cm-1": 55, "speed_km_per_s": 6.9, "lifetime_ps": 180, "percent_of_heat": 3.3}, {"branch": 3, "at": "q = (1/11, 1/11, 0)", "equivalent_wavevectors": 4, "frequency_cm-1": 74, "speed_km_per_s": 7.5, "lifetime_ps": 92, "percent_of_heat": 2.9}, {"branch": 1, "at": "q = (1/11, 0, 1/5)", "equivalent_wavevectors": 8, "frequency_cm-1": 35, "speed_km_per_s": 3.4, "lifetime_ps": 200, "percent_of_heat": 2.9}, {"branch": 2, "at": "q = (1/11, 1/11, 1/5)", "equivalent_wavevectors": 8, "frequency_cm-1": 51, "speed_km_per_s": 4.2, "lifetime_ps": 140, "percent_of_heat": 2.6}, {"branch": 3, "at": "q = (1/11, 1/11, 1/5)", "equivalent_wavevectors": 8, "frequency_cm-1": 104, "speed_km_per_s": 7.7, "lifetime_ps": 39, "percent_of_heat": 2.4}], "heat_capacity_weighted_anharmonic_linewidth_percent_of_frequency": 0.75, "cubic_forces_at_classical_thermal_displacements_percent_of_harmonic": 13, "four_phonon_percent_of_heat_carrying_phonons_scattering": 4, "tunnelling_percent_of_conductivity": 0}, "structure": {"cell": {"a": 4.471, "c": 8.479}, "sites": [["Zn", "2a", 0, 0, 0], ["Zn", "2c", 0, 0.5, 0.25], ["Ga", "2b", 0, 0, 0.5], ["P", "2d", 0, 0.5, 0.75], ["N", "8g", 0.2047, 0.7216, 0.6363]], "relaxed_in": "r²SCAN", "starting_structure": "a calculated one from the Alexandria database"}, "ground_state": {"method": "r²SCAN", "program": "dft", "energy_above_hull_meV_per_atom": 12, "magnetic_order": "none"}, "notes_on_the_results": {"notes": ["The conductivity would be 4% higher without four-phonon scattering, and unchanged in the relaxation-time approximation.", "Our own correction for the longest sound waves, which phono3py's mesh samples poorly, gives 17% of the conductivity.", "By the fitted force constants, the lowest optical mode at Γ is 174 cm⁻¹, moving the atoms mostly perpendicular to c, with 86% of its kinetic energy on Zn (55% on Zn2 and 31% on Zn1); and the lowest mode of the waves that double the cell, at q = (1/2, 0, 1/2), is 128 cm⁻¹, with 68% of its kinetic energy on Zn (64% on Zn2) and 22% on Ga.", "A separate calculation of its harmonic spectrum, by frozen waves, found no imaginary mode at its own wavevectors.", "The remaining notes are on the crystal's structure and ground state.", "The crystal lies 12 meV per atom above another structure of this formula, one from our own calculations in space group Pc."]}, "run_times": {"this_property": ["Drawing of randomly displaced supercells: 1 s on 4 vCPUs (AMD EPYC).", "r²SCAN single point, 182 runs: from 6 s (24 atoms, 9 k-points) to 21 s (40 atoms, 16 k-points) on 4 vCPUs (AMD EPYC), summing to 35 min.", "r²SCAN DFPT permittivity and Born charges with their ground state (8 atoms, 5×5×5 k-mesh, further k-points of its own for the field's response): 16 s on 4 vCPUs (AMD EPYC).", "phono3py and FourPhonon, phonon Boltzmann transport with three-phonon scattering and randomly sampled four-phonon processes, after a fit of force constants to given forces (8 atoms, 1,210 three-phonon q-points): 2.5 min on 16 vCPUs (AMD EPYC).", "Together these used 3.0 vCPU-hours."]}}